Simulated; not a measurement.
{"formula": "Ag2CdSnSe2S2", "space_group": "Fmm2", "property": "vacancy", "of": {"defect": "Ag vacancy", "charge": 0}, "method": {"name": "r²SCAN+rVV10 supercell, relaxed in a fixed cell", "program": "dft", "known_error": "In 25 pure metals the vacancy's energy was 0.3 eV from the measured one on average and up to 1.1 eV off, and five vacancies other than O's in compounds with a gap were 0.2 to 1.1 eV too low; no alloy or metallic compound was checked, and of magnetic compounds only two oxides, whose O vacancies were 0.3 and 0.9 eV too high."}, "notes": ["It is in a supercell of 64 atoms that repeats every 11.7 Å.", "In the compound the chemical potential of Ag is at most its element's, and wherever it is lower, the vacancy costs less by as much.", "This functional tends to spread holes that may really be localised, with a distortion and a deep level, and no starting structure was made to localise a single one.", "Only the neutral defect was calculated, though in a crystal with a gap a charged one may cost less.", "The values leave out spin–orbit coupling.", "The remaining notes are on the crystal's structure and ground state.", "r²SCAN+rVV10 puts Cu's and Ag's filled d levels too high, so such a compound's gap is typically 0.6 to 1.1 eV too narrow, and can close."], "caution": "Some of these results are doubtful; see the notes after them.", "structure": {"cell": {"a": 8.147, "b": 8.372, "c": 12.096}, "sites": [["Ag", "8b", 0.25, 0.25, 0], ["Cd", "4a", 0, 0, 0.2307], ["Sn", "4a", 0, 0, 0.7364], ["Se", "8c", 0, 0.2445, 0.8604], ["S", "8d", 0.2376, 0, 0.6143]], "relaxed_in": "r²SCAN+rVV10", "starting_structure": "a calculated one from the Open Quantum Materials Database"}, "values": {"formation_energy_with_its_atom_put_in_its_element_eV": 0.58, "the_same_with_no_atom_moved_eV": 0.96, "element_as": "fcc Ag (space group Fm-3m)", "change_of_net_moment_muB": null}, "ground_state": {"method": "r²SCAN+rVV10", "program": "dft", "energy_above_hull_meV_per_atom": 24, "magnetic_order": "none"}, "notes_on_the_results": {"notes": ["Relaxing moves the nearest atoms: 2 S by 0.23 Å inwards; 2 Se by 0.28 Å inwards. The only distance that shortens by 0.4 Å or more, to under 3.6 Å, is Se–Se, from 4.07 to 3.55 Å.", "It has no moment in this cell, where both spins share an odd number of electrons equally, though a lone vacancy would have at least one unpaired. The crystal's gap in r²SCAN+rVV10 is 0.31 eV, and the vacancy leaves 1.0 holes in the valence band or near it. Electrons or holes crowd the band of so small a cell, and an estimate of that, 0.16 eV, has been taken off the energy. Even so, the vacancy's energy can lie 0.5 eV from a lone one's.", "A learned potential (PET-OMat) gave DFT its first guess, and found no other low minimum by pushing the atoms around this vacancy."]}, "run_times": {"this_property": ["The learned potential PET-OMat, relaxations of a supercell with a vacancy (63 atoms, 1 defect position): 34 s on 16 vCPUs (Intel Xeon).", "r²SCAN+rVV10 relaxation in a fixed cell, 2 runs (9 k-points): 1.9 min (64 atoms, 5 steps) and 2.4 min (63 atoms, 6 steps) on 16 vCPUs (Intel Xeon).", "r²SCAN+rVV10 single point, 4 runs (63 atoms): from 42 s (9 k-points) to 2.7 min (9 k-points, spin-polarised) on 16 vCPUs (Intel Xeon), summing to 7.2 min.", "r²SCAN+rVV10 single point (8 atoms, 72 k-points): 17 s on 4 vCPUs (Intel Xeon).", "Together these used 3.2 vCPU-hours.", "Its runs, timed or not, include those on the perfect crystal, but not any shared ones behind its element's energy."]}}